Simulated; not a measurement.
{"property": "adsorption energy", "adsorbate": "Hf(OEt)4", "adsorbate_name": "tetraethoxohafnium", "adsorbate_formula": "C8H20HfO4", "surface": "bare TiN(100)", "series": ["Adsorption of compounds of Hf on bare TiN(100), changing the ligands", "Adsorption of Hf(OEt)4 on the metals, nitrides and oxides that meet in selective deposition, changing the surface"], "definition": "The energy of the slab with one adsorbate, less those of the relaxed clean slab and the free adsorbate, so that a negative one means binding. It has no zero-point, thermal or spin–orbit term.", "method": "Plane-wave PAW DFT, with a dipole correction and Gaussian smearing of 0.2 eV, extrapolated to none. r²SCAN+rVV10 relaxed the slabs at a cutoff of 570 eV with a shifted 2×2 mesh, and their energies are single points with a shifted 3×3 mesh. rev-vdW-DF2 and vdW-DF2 each relaxed the lowest structure and its references again, with no search of its own (so a looser form may be lower in it) and with the slab scaled to its own lattice, at 510 eV (570 for vdW-DF2). The free adsorbate is in a box, at Γ with 0.01 eV of smearing, relaxed from a conformer that the learned potential OrbMol chose. The DFT code's cutoffs are the middle of a smooth edge, and its single points have its search for lower electronic states. The slab's runs have no spin.", "slab": "The slab was cut from the bulk crystal, with 4 atomic layers. The lowest 2 are held at the bulk's places. Its pattern was then repeated in a wider cell. Its cell has 80 Ti and 80 N, and one adsorbate on one side, which is 0.56 per nm².", "search": "The learned potential PET-MAD with D3 and another learned potential proposed poses from 240 starts and 48 further moves. DFT took a few steps in 10 trials, and went on to relax 4. The search was for the whole molecule, and didn't look for its reactions, whose products may lie much lower. Starts were put in contact, so a barrier may lie between the gas and a structure here.", "known_errors": "Against 5 measured energies of small molecules on RuO₂, IrO₂ and TiN, r²SCAN+rVV10 failed our check. It missed them by 0.47 eV on average (41% of their mean), mostly binding too strongly. The other methods' errors in the energies were 31% in rev-vdW-DF2, 17% in vdW-DF2 and 36% in RPBE. None of those adsorbates had Hf. Against the RPA on its own structures, on Cu, Ru, Mo and TiN, r²SCAN+rVV10 bound molecules more strongly by 0.42 eV on average (44%, in 38 cases), and atoms and radicals by 0.45 eV (12%, in 17). rev-vdW-DF2 did so by 21% and 13%. In 70 random cases, two searches that were at least as thorough as this one differed by over 0.05 eV in five (by up to 1.2 eV, or about 50%), and in a sixth only one of them found a minimum with the molecule whole. So a lower structure is missed in a few per cent or more. In 25 cases, 1.3 to 2 times the area moved the energy by 0.02 eV on average (1%), and 0.19 at most. On ten metallic faces two more held layers moved CO's and O's energies by 0.06 eV on average (2%), and by 0.13 at most. ", "notes": ["The energies count from a single molecule, but its vapour can be largely dimers or larger clusters, from which it would bind less strongly."], "adsorption_energy_eV": {"r²SCAN+rVV10": -4.0, "rev-vdW-DF2": -3.41, "vdW-DF2": -3.0}, "agreement": "The 3 functionals agree on the sign. They span 1.00 eV, or 25% of r²SCAN+rVV10's value.", "log10_of_the_desorption_rate_per_s": {"about": "Only an estimate, which takes the binding energy for the barrier. Its prefactor of 1e16 per second is assumed, and could be off by two or three powers of ten. Each 0.1 eV of error in the energy is about another, and r²SCAN+rVV10 mostly binds too strongly, so the true rate is probably higher, and may lie outside the range. A reaction may come first.", "150 °C": {"r²SCAN+rVV10": -32, "range_over_the_functionals": [-32, -20]}, "300 °C": {"r²SCAN+rVV10": -19, "range_over_the_functionals": [-19, -10]}}, "in_r²SCAN+rVV10": {"geometry": {"about": "A bond here is a distance within 0.4 Å of the sum of two covalent radii, or 0.3 Å with H.", "binding": "Its Hf is bonded to 1 N of the surface; 4 of its O are each bonded to 1 Ti of the surface.", "bonds_to_the_surface": {"adsorbate Hf (which had bonds to 4 O) to surface N (which had bonds to 5 Ti)": {"ang": [1.98], "bond_index_ICOBI": [1.1]}, "adsorbate O (which had bonds to 1 C and 1 Hf) to surface Ti (which had 5 N among its neighbours)": {"ang": [2.19, 2.19, 2.2, 2.21], "bond_index_ICOBI": [0.3, 0.3, 0.29, 0.29]}}, "height_of_its_lowest_Hf_over_the_outermost_N_and_Ti_ang": 2.1, "its_most_changed_bonds_free_and_adsorbed_ang": {"Hf–O": [[1.918, 2.072], [1.922, 2.073], [1.915, 2.059], [1.922, 2.06]], "C–O": [[1.397, 1.412], [1.397, 1.412], [1.398, 1.411], [1.398, 1.411]]}, "largest_move_in_the_slab_but_for_H_ang": {"Ti": 0.17}, "shortest_distance_to_its_periodic_images_ang": 5.01}, "parts_of_the_energy_eV": {"straining_the_slab": 0.7, "straining_the_adsorbate": 2.96, "between_its_periodic_images_without_the_slab": 0.0, "joining_the_two_in_those_shapes": -7.66}, "rVV10's_term_within_the_whole_eV": -1.19, "bader_charges_e": {"net_on_the_adsorbate's_atoms": -0.45, "at_its_closest_bonds_before_and_after": {"adsorbate Hf (which had bonds to 4 O)": [2.65, 2.45], "surface N (which had bonds to 5 Ti)": [-1.78, -1.83], "adsorbate O (which had bonds to 1 C and 1 Hf)": [-1.27, -1.26], "surface Ti (which had 5 N among its neighbours)": [1.84, 1.88]}}, "dipole_of_the_free_adsorbate_debye": 0.96, "work_function_clean_and_covered_eV": [2.79, 2.26], "d_band_centre_of_the_clean_site_from_the_fermi_level_eV": {"Ti": 0.83}, "structure": {"about": "In Å, from the slab's nearest atom, with z along the outward normal.", "cell_ang": [[13.359, 0.0, 0.0], [0.0, 13.359, 0.0], [0.0, 0.0, 30.0]], "adsorbate": ["Hf 0.00 0.00 1.98", "C 3.75 -1.61 3.40", "C 3.06 -0.34 2.94", "O 1.96 -0.63 2.10", "H 4.60 -1.37 4.04", "H 3.06 -2.24 3.95", "H 4.11 -2.16 2.53", "H 2.72 0.25 3.80", "H 3.77 0.31 2.39", "C -3.74 1.64 3.39", "C -3.06 0.36 2.94", "O -1.96 0.63 2.10", "H -4.10 2.19 2.52", "H -3.04 2.27 3.93", "H -4.59 1.41 4.03", "H -3.77 -0.29 2.40", "H -2.73 -0.22 3.81", "C 0.09 2.66 4.34", "C 0.12 3.04 2.87", "O 0.62 1.97 2.09", "H -0.57 1.80 4.50", "H 1.09 2.40 4.69", "H -0.29 3.48 4.95", "H 0.76 3.92 2.72", "H -0.89 3.30 2.53", "C -0.10 -2.67 4.34", "C -0.12 -3.04 2.87", "O -0.62 -1.98 2.09", "H 0.56 -1.81 4.51", "H -1.10 -2.42 4.69", "H 0.28 -3.49 4.95", "H 0.90 -3.29 2.53", "H -0.75 -3.92 2.71"], "nearest_atoms_of_the_slab": ["N 0.00 0.00 0.00", "Ti 0.71 2.12 -0.09", "Ti -0.71 -2.12 -0.09", "Ti -2.12 0.71 -0.09", "Ti 2.11 -0.71 -0.09", "N -4.04 1.35 -0.05", "N 4.04 -1.35 -0.05", "N 1.35 -2.70 -0.09", "N -1.35 2.70 -0.09", "Ti 4.70 0.69 -0.21", "Ti -4.70 -0.69 -0.21", "N -1.35 -4.04 -0.04", "N 1.35 4.04 -0.04", "N 2.70 1.35 -0.08", "N -2.70 -1.35 -0.08", "Ti -3.35 3.36 -0.21", "Ti -0.69 4.70 -0.21", "Ti 3.35 -3.36 -0.21", "Ti 0.69 -4.70 -0.21", "Ti -6.00 2.00 -0.21", "Ti 6.00 -2.00 -0.21", "N -5.35 4.02 -0.05", "N 5.35 -4.02 -0.05", "N -2.68 5.35 -0.05", "N 2.68 -5.35 -0.05", "N 5.35 2.68 -0.05", "N -5.35 -2.68 -0.05", "Ti -2.00 -6.00 -0.21"]}}, "as_the_other_functionals_relaxed_it": {"rev-vdW-DF2": {"lattice_longer_by_percent": 0.1, "bond_from_its_Hf_to_N_ang": 1.99}, "vdW-DF2": {"lattice_longer_by_percent": 2.5, "bond_from_its_Hf_to_N_ang": 2.01}}, "orbital_levels_from_the_vacuum_eV": {"about": "An empty level within 1.2 eV of the vacuum is left out.", "r²SCAN+rVV10": {"free_adsorbate": {"highest_filled": -6.16}}}, "runs_below": "They are those on the slab with its adsorbate, and any that ran out of memory. The references' had like inputs, and are left out with their warnings. The first steps were stopped after six on purpose, which the DFT code can call a failure.", "run_times": ["relaxations with a learned potential, and not DFT (193 atoms): 73 s on one shared H100.", "search for poses with the learned potential PET-MAD-S 1.6.0 and D3 (193 atoms): 3,731 s on 16 vCPUs (AMD EPYC).", "r²SCAN+rVV10 first steps from several poses in the DFT code, 3 runs (193 atoms): 1,186 to 2,940 s each on 16 vCPUs (AMD EPYC).", "r²SCAN+rVV10 relaxation, 4 runs (193 atoms): 198 to 1,921 s each on 16 vCPUs (AMD EPYC).", "r²SCAN+rVV10 single point, 4 runs (193 atoms): 389 to 915 s each on 32 vCPUs (AMD EPYC, Intel Xeon).", "rev-vdW-DF2 relaxation (193 atoms): 479 s on 16 vCPUs (AMD EPYC).", "rev-vdW-DF2 single point (193 atoms): 191 s on 32 vCPUs (AMD EPYC).", "vdW-DF2 relaxation (193 atoms): 1,364 s on 16 vCPUs (AMD EPYC).", "vdW-DF2 single point (193 atoms): 178 s on 32 vCPUs (AMD EPYC)."]}